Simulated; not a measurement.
{"formula": "GdBO3", "space_group": "C2/c", "property": "effective masses", "method": {"name": "r²SCAN without spin–orbit coupling or phonons, as the bare bands' conductivity masses, averaged over each edge's carriers at 300 K", "program": "The DFT code and BoltzTraP2 26.3.1", "known_error": "We have no test on magnets or on bands as narrow as its electrons' and holes', whose masses depend strongly on the functional, and whose real carriers often hop as small polarons."}, "notes": ["A carrier's mass is the harmonic mean over directions.", "The distance to the next band is the least at one k-point, among the states within 0.1 eV of the edge.", "Spin–orbit coupling on its heavy atoms can change the masses markedly.", "The moments are held in their order, which a real crystal may have lost at 300 K. Another order, even of nearly the same energy, can halve or double a heavy mass.", "Values are capped at 50 mₑ. A heavier mass is only rough, and the interpolation's noise can make it far too light.", "Coordinates of k are in the reciprocal axes of the conventional cell.", "The remaining notes are on the crystal's structure and ground state.", "The gap in r²SCAN is typically 20 to 30% too narrow, by our tests.", "r²SCAN can choose the wrong magnetic order, or give one to a crystal that really has none."], "caution": "Some of these results are doubtful; see the notes after them.", "structure": {"cell": {"a": 11.48, "b": 6.638, "c": 9.675, "beta": 112.89}, "sites": [["Gd", "4c", 0.25, 0.25, 0], ["Gd", "8f", 0.0858, 0.2433, 0.4993], ["B", "4e", 0, 0.8208, 0.25], ["B", "8f", 0.1185, 0.4637, 0.247], ["O", "4e", 0, 0.3692, 0.25], ["O", "8f", 0.0475, 0.0691, 0.8898], ["O", "8f", 0.1062, 0.3105, 0.7479], ["O", "8f", 0.1257, 0.409, 0.1058], ["O", "8f", 0.2205, 0.409, 0.3868]], "relaxed_in": "r²SCAN", "starting_structure": "a calculated one from the Materials Project"}, "values": {"electron_mass_mₑ": "over 50", "electron_masses_by_direction_mₑ": {"along a": "over 50", "along b": "over 50", "normal to the ab plane": "over 50"}, "electron_density_of_states_mass_mₑ": 36, "effective_density_of_conduction_states_at_300_K_per_cm3": 5.4e+21, "conduction_bottom_at": "zone-boundary point k = (0.5, 0.5, 0)", "distance_to_the_next_conduction_band_of_its_spin_eV": 0.0, "hole_mass_mₑ": 7.9, "hole_masses_by_direction_mₑ": {"at 6° from the normal to the ab plane": 3.9, "along b": 14, "at 6° from a": 18}, "hole_density_of_states_mass_mₑ": 11, "effective_density_of_valence_states_at_300_K_per_cm3": 9.1e+20, "valence_top_at": "near k = (0.08, 0.19, 0.32)", "distance_to_the_next_valence_band_of_its_spin_eV": 0.05}, "ground_state": {"method": "r²SCAN", "program": "dft", "energy_above_hull_meV_per_atom": 0, "magnetic_order": "antiferromagnetic", "kind_of_order_is_decided_in_this_method": false}, "notes_on_the_results": {"notes": ["Electrons, whose edge lies at the zone-boundary point k = (0.5, 0.5, 0): 80 mₑ along a, 110 along b and 670 normal to the ab plane, with a harmonic mean of 130. Their density-of-states mass, with all bands and valleys, is 35.8 mₑ. At the edge's own wavevector, the next band of its spin lies 0.05 eV higher. Among the states within 0.1 eV of the edge, that vertical distance falls to zero.", "The valence band comes within 0.02 eV of its top at a point near k = (0.08, 0.19, 0.3) too.", "HSE06 puts the conduction bottom at zone-boundary point k = (1, 0, 0), so the electrons' masses may differ from these.", "The conduction bottom is probably gadolinium's empty 4f level, as it chiefly was in 161 of the 162 similar crystals with such heavy electrons whose edges we analysed. The electrons' masses then depend strongly on where that level falls, and in one repeat a second code's was nearly three times as heavy.", "The remaining notes are on the crystal's structure and ground state.", "The magnetic order is undecided, since the lowest states are too close to rank with confidence.", "The gap depends on the order: in r²SCAN and on the same k-points, another state, with a net moment of 2.3 μB per formula unit, has a gap that is 0.08 eV narrower."]}, "run_times": {"this_property": ["r²SCAN single point with band energies, 9 runs (30 atoms, 144 k-points, spin-polarised): from 76 s (bands at 1 k-point) to 4.7 min (bands at 160 k-points) on 16 vCPUs (AMD EPYC), summing to 25 min.", "BoltzTraP2, band interpolation and Boltzmann transport (30 atoms, 54 bands, 510 irreducible k-points): 33 s on 4 vCPUs (AMD EPYC).", "Together these used 6.7 vCPU-hours."]}}